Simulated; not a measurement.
{"formula": "YInSnCl6", "space_group": "P312", "property": "Bader charges", "method": {"name": "r²SCAN+rVV10, with Bader's analysis of the density", "program": "our DFT code", "known_error": "In our tests on over 100 crystals, our DFT code's and VASP's mean charges of an element differed by 0.01 e in the median, and by about 0.3 e at most, in perchlorates, where our DFT code's match a calculation with all the electrons."}, "notes": ["A Bader charge is not an oxidation state: in a salt it's usually smaller, and in an alloy it also counts how the atoms share the space.", "Our own script averages the atoms' charges, and gives any maximum of the density on a bond between two like atoms of a non-metal or metalloid to those atoms.", "The values leave out spin–orbit coupling.", "The remaining notes are on the crystal's structure and ground state.", "The gap of a halide in r²SCAN+rVV10 is typically 25 to 35% too narrow, by our tests.", "With spin–orbit coupling a gap in r²SCAN+rVV10 is usually too narrow, so it needn't be nearer the real one than the gap without."], "structure": {"cell": {"a": 7.196, "c": 6.362}, "sites": [["Y", "1a", 0, 0, 0], ["In", "1d", "1/3", "2/3", 0.5], ["Sn", "1e", "2/3", "1/3", 0], ["Cl", "6l", 0.3137, 0.0258, 0.2375]], "relaxed_in": "r²SCAN+rVV10", "starting_structure": "a calculated one from the Alexandria database"}, "values": {"mean_charges_e": {"Y": 2.17, "In": 0.85, "Sn": 1.36, "Cl": -0.73}, "mean_basin_volumes_Å3": {"Y": 14.0, "In": 31.6, "Sn": 22.4, "Cl": 34.9}}, "ground_state": {"method": "r²SCAN+rVV10", "program": "our DFT code", "energy_above_hull_meV_per_atom": 63, "magnetic_order": "none"}, "notes_on_the_results": {"notes": ["The basins leave out 3% of the cell, where the density is under 0.001 electrons per bohr³."]}, "run_times": {"this_property": ["Our DFT code, r²SCAN+rVV10 single point with Bader charges (9 atoms, 150 k-points): 47 s on 4 vCPUs (Intel Xeon)."]}}